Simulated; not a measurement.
{"formula": "HgCdO2", "space_group": "R-3m", "property": "point defect", "of": {"defect": "interstitial Cd"}, "method": {"name": "r²SCAN supercell at one k-point, searched from several starting structures in PBEsol, relaxed in VASP, given its energies by single points in our DFT code, corrected for its size, and set against HSE06's band edges", "program": "VASP 6.6.1 for the supercells' structures, with our DFT code for their energies, our DFT code for the band edges and the permittivity, and pydefect 0.10.1 for the correction", "known_error": "This sort of defect wasn't checked systematically, but donors' levels deeper than 0.1 eV were 0.4 eV from measured ones on average, and anion vacancies' 0.6 eV; formation energies were 0.5 eV off for Schottky and Frenkel pairs, nearly all in halides, and a like calculation of neutral oxygen vacancies was 0.8 eV off. All those tests but the oxygen vacancies' had VASP's energies for the supercells, and not our DFT code's. The cells weren't relaxed again in our DFT code, which would usually change the energies only slightly."}, "notes": ["Charges from +2 to 0 were calculated, in a supercell of 48 atoms whose images lie 9.6 Å apart. There, at one mean-value k-point, away from Γ, VASP relaxed eight defect structures with PBEsol, and then, with r²SCAN, the best at each charge that the defect held. A relaxation stops, often at its first step in the second functional, once it is predicted to gain under 4 meV more in the first or 8 meV in the second, and that gain is counted. One that runs out of steps may have up to 50 meV left. The size correction (after Kumagai and Oba) uses a static permittivity of 7.4 to 10.5 by axis.", "Each charge's spin was chosen at a k-point that splits degenerate levels, and in PBEsol unless another came close there, so a higher one may be the true one. Only its likeliest places were calculated, so a lower one may have been missed. Only the nearest neighbours are listed, so longer bonds may be left out.", "The remaining notes are on the crystal's structure and ground state.", "The gap of an oxide of Zn, Cd, In or tetravalent Sn in r²SCAN is often half the real one."], "caution": "Some of these results are doubtful; see the notes after them.", "values": {"host_band_gap_eV": 1.92, "stable_charges": [2, 1, 0], "further_charges_may_be_stable": true, "transition_levels": [{"charges": "+2/+1", "above_valence_band_eV": 1.72, "below_conduction_band_eV": 0.2}, {"charges": "+1/0", "above_valence_band_eV": null, "below_conduction_band_eV": null}], "formation_energy_with_fermi_level_at_valence_band_top_eV": {"+2": 0.6, "+1": 2.32, "0": null}, "formation_energy_with_fermi_level_in_mid_gap_eV": 2.52, "growth_for_these_energies": {"chemical_potentials_from_elements_at_0_K_eV": {"Cd": -1.61}, "in_equilibrium_with": ["elemental Hg", "solid CdO from the Materials Project"]}, "unpaired_electrons": {"+2": 0, "+1": 1}}, "structure": {"cell": {"a": 3.49, "c": 18.682}, "sites": [["Hg", "3a", 0, 0, 0], ["Cd", "3b", 0, 0, 0.5], ["O", "6c", 0, 0, 0.1057]], "relaxed_in": "r²SCAN", "starting_structure": "a calculated one from the Materials Project"}, "ground_state": {"method": "r²SCAN", "program": "our DFT code", "energy_above_hull_meV_per_atom": 0, "magnetic_order": "none"}, "notes_on_the_results": {"notes": ["Aligned by the mean electrostatic potential, HSE06's valence-band top lies 0.70 eV below r²SCAN's, and its conduction-band bottom 0.35 eV above r²SCAN's, whose gap is 0.87 eV with the supercell's settings. These values leave out spin–orbit coupling, which widens the ground state's gap by 0.04 eV. Unless it is said below, a deep level stays put while those edges move, so its depth changes by that edge's shift.", "The formation energies and levels are from single points in our DFT code with r²SCAN, at the same k-point, on the structures that VASP relaxed: the perfect cell's and the defect's at charges of +2, +1 and 0. The elements' energies are our DFT code's too, as the chemical potentials are. The structures, the spins, the orbitals that decide which states count, the band masses and the relaxation that follows a capture are VASP's. So are r²SCAN's own gap and band edges above.", "The level (+1/0) isn't given: a further electron may well be held like the one before it, but this method can't show how deeply. It isn't known whether the defect can turn negative. At a charge of +1 the electron has a wide orbital made of the band's own states, so that electron's energy is counted from the conduction-band bottom, and moves with it from r²SCAN to HSE06.", "At a charge of +2, it has 4 O at 2.09 to 2.35 Å, and one Cd atom has moved 0.7 Å away from it. At a charge of +1, with one unpaired electron, it has 4 O at 2.17 to 2.49 Å.", "By these energies the crystal can't form from O₂ at 1000 K and 1 bar (−1.10 eV for O), so the growth that needs the least of that gas is taken, whether or not it is the best. From its element at 0 K, whatever else that would form, it costs 1.61 eV less.", "The following capture's numbers are only for information, and aren't settled, since a carrier has a wide orbital, which so small a cell confines. At a charge of +1 the defect can capture a hole from the valence-band top, which frees 1.72 eV. The atoms then move, by 11.1 amu^½ Å in mass-weighted distance, and give 0.26 eV to phonons, so the emission peaks at 1.46 eV. Of that relaxation, 0.15 eV is the correction for the cell's size, mostly for the ions' polarisation beyond it. The motion and its forces are only those within the cell. By the forces that set off that motion, the phonons' mean energy is 33 meV, and so the Huang–Rhys factor is 7.8. That makes the band 0.22 eV wide at half its height in the cold, and 0.29 eV at 300 K. The two states' parabolas cross 2.1 eV up, which is the classical barrier to capture without light. Any error in HSE06's gap passes into these energies.", "These further numbers aren't settled. By r²SCAN's own states, at +2, +1 and 0, (+1/0) lies 0.09 eV inside the conduction band. A carrier in a wide orbital is counted from its band edge there, and moves with it from r²SCAN to HSE06. The energy of so spread an electron depends on the cell. At its one k-point, the perfect crystal's lowest empty level lies 0.59 eV above the conduction-band bottom.", "These numbers aren't settled, and are only for information. With the Fermi level at the valence-band top, the formation energy came out at 4.17 eV or less at a charge of 0. A bound isn't a run's energy, but that of the next charge with a weakly bound carrier added."]}, "run_times": {"this_property": ["Our DFT code, HSE06 single point (4 atoms, 256 k-points): 15 s on 16 vCPUs (AMD EPYC).", "Our DFT code, r²SCAN single point with band energies (4 atoms, 432 k-points, bands at 4 k-points): 5 s on 4 vCPUs (AMD EPYC).", "Our DFT code, r²SCAN DFPT Γ-point phonons, permittivity and Born charges with their ground state (4 atoms, 432 k-points, 1,372-point k-mesh for the density and further k-points of its own for the field's response): 41 s on 16 vCPUs (AMD EPYC).", "pydefect, finite-size charge corrections, 10 runs: 2 to 3 s each on 4 vCPUs (AMD EPYC), summing to 26 s.", "Our DFT code, r²SCAN single point, 4 runs (1 k-point): from 36 s (49 atoms) to 63 s (49 atoms, spin-polarised, charged cell) on 4 vCPUs (Intel Xeon), summing to 3.2 min.", "Its runs, timed or not, include those on the perfect crystal, and any on an element, but not those behind its hull of competing phases."]}}